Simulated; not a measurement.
{"formula": "CaZn(CO3)2", "space_group": "R-3", "property": "surface energy and band edges", "of": {"face": "(0 1 -1 2)", "termination": "half a plane of O, with C at 1.05 Å, O at 1.14 Å, half a plane of O at 1.97 Å and CaZn at 2.84 Å beneath it as cut"}, "method": {"name": "r²SCAN on a slab, with HSE06 for the band edges that are marked so", "program": "dft", "known_error": "In our tests on ten faces, ionisation energies were on average 0.4 eV off in HSE06 and 0.8 in r²SCAN, and up to 1.1 and 1.7 too low (MgO), and seven faces' affinities 0.3 and 0.4 eV off on average, and up to 0.9 and 1.2; the surface energy is untested."}, "notes": ["The band edges are the crystal's own, and leave out the face's states in the gap.", "The cut isn't flat, but goes round some atoms.", "The cut breaks 13.8 Ca–O (2.36 Å) and 6.9 Zn–O (2.10 Å) bonds per nm², for the two new faces together.", "The slab is bare and stoichiometric. A learned potential (PET-OMat) chose its cut and starting positions, from which r²SCAN relaxed it, with its middle held. A reconstruction may have been missed.", "The remaining notes are on the crystal's structure and ground state.", "The gap in r²SCAN is typically 20 to 30% too narrow, by our tests."], "caution": "Some of these results are doubtful; see the notes after them.", "structure": {"cell": {"a": 4.812, "c": 16.017}, "sites": [["Ca", "3a", 0, 0, 0], ["Zn", "3b", 0, 0, 0.5], ["C", "6c", 0, 0, 0.2423], ["O", "18f", 0.0275, 0.2799, 0.2436]], "relaxed_in": "r²SCAN", "starting_structure": "a calculated one from the Materials Project", "slab": {"atoms": 50, "thickness_A": 18.5, "surface_cell": {"a": 4.81, "b": 6.02, "gamma": 90.0}}}, "values": {"surface_energy_J_per_m2": 0.69, "ionisation_energy_eV": 7.42, "electron_affinity_eV": 2.62, "ionisation_energy_hse06_eV": 8.4, "electron_affinity_hse06_eV": 2.22, "gap_at_face_eV": 4.54, "filled_surface_states_above_valence_top_eV": 0.26, "tensile_surface_stress_averaged_over_directions_N_per_m": 0.5, "outer_atoms_move_out_from_slab_middle_A": {"O": -1.7}}, "ground_state": {"method": "r²SCAN", "program": "dft", "energy_above_hull_meV_per_atom": 1, "magnetic_order": "none"}, "notes_on_the_results": {"notes": ["Relaxing moves O atoms by up to 2.0 Å, so the values are of a face that has rearranged, and may no longer end as it was cut."]}, "run_times": {"this_property": ["The learned potential PET-OMat, first guess at the structure, which DFT may not use (10 atoms): 9 s on 4 vCPUs (Intel Xeon).", "The learned potential PET-OMat, screening and relaxations of candidate slabs, 3 runs (at most 128 atoms): from 2.6 min (1 face) to 8.5 min (13 faces) on 16 vCPUs (Intel Xeon), summing to 14 min.", "r²SCAN relaxation in a fixed cell, 6 runs (cell with vacuum): from 21 s (30 atoms, 12 k-points, 10 steps) to 31 s (60 atoms, 8 k-points, 9 steps) on 16 vCPUs (AMD EPYC), summing to 2.7 min.", "r²SCAN single point, 8 runs: from 7 s (20 atoms, 75 k-points) to 32 s (80 atoms, 15 k-points, cell with vacuum) on 16 vCPUs (AMD EPYC), summing to 2.2 min.", "r²SCAN single point, 4 runs: from 8 s (10 atoms, 140 k-points) to 22 s (40 atoms, 6 k-points, cell with vacuum) on 4 vCPUs (AMD EPYC), summing to 54 s.", "r²SCAN single point with band energies, 3 runs (bands at 29 k-points, cell with vacuum): from 45 s (60 atoms, 15 k-points) to 66 s (80 atoms, 15 k-points) on 16 vCPUs (AMD EPYC), summing to 2.6 min.", "r²SCAN single point with band energies, 2 runs (10 atoms, bands at 1 k-point): 5 s (4×4×4 k-mesh) and 5 s (81 k-points) on 4 vCPUs (AMD EPYC).", "HSE06 single point with band energies (10 atoms, 4×4×4 k-mesh, bands at 2 k-points): 13 s on 16 vCPUs (AMD EPYC).", "HSE06 single point, 3 runs (6 k-points, cell with vacuum): from 32 s (30 atoms) to 56 s (60 atoms) on 16 vCPUs (AMD EPYC), summing to 2.1 min.", "Together these used 6.6 vCPU-hours.", "These runs were for 3 cuts of its faces together."]}}